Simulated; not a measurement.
{"formula": "AgNi2VSe4", "space_group": "P-42m", "property": "electric field gradients and quadrupole couplings", "method": {"name": "r²SCAN", "program": "our DFT code", "known_error": "In our tests on 74 crystals, none a known magnet or with a U, 83 quadrupole couplings lay typically 10% from the measured ones, but small ones can be far off, and in four salts with nearly degenerate d orbitals Fe's Mössbauer splittings were mostly 1.6 to 3 times too large."}, "notes": ["The gradients are for atoms at rest. Vzz is the tensor's principal value of largest size. A coupling is the size of eQVzz/h, for the isotope's tabulated quadrupole moment Q (Stone, IAEA, INDC(NDS)-0833, 2021).", "The gradient at Ni is less sure than the known error says. In our repeats of gradients over 0.3 × 10²¹ V/m² that passed our other checks, our DFT code's and VASP's sizes differed by over a quarter at 17 of 48 sites of Ni and 12 of 44 of Ir, against 4% of all others.", "The gradients are those of the magnetic state, whose order, uneven filling of the orbitals or slight distortion can give a site a gradient or an asymmetry that the structure's symmetry forbids. Where it makes a site's atoms differ, the largest is given. An NQR line leaves out the hyperfine field of that order, which would split it.", "The remaining notes are on the crystal's structure and ground state.", "Without a U, r²SCAN can turn an insulating sulfide or selenide with moments into a metal, as r²SCAN did GaV₄S₈ in our tests, though most such metals had no gap in HSE06 either.", "r²SCAN can give a metal moments that are too large, or that the real one lacks, and can choose the wrong order."], "caution": "Some of these results are doubtful; see the notes after them.", "structure": {"cell": {"a": 5.559, "c": 5.961}, "sites": [["Ag", "1a", 0, 0, 0], ["Ni", "2f", 0.5, 0, 0.5], ["V", "1c", 0, 0, 0.5], ["Se", "4n", 0.2532, 0.2532, 0.289]], "relaxed_in": "r²SCAN", "starting_structure": "a calculated one from the Open Quantum Materials Database"}, "values": {"sites": {"Ag": {"Vzz_1e21_V_per_m2": -5.88, "asymmetry": 0.0}, "Ni": {"Vzz_1e21_V_per_m2": -7.27, "asymmetry": 0.21, "isotope": "61Ni", "quadrupole_coupling_size_MHz": 28.5, "highest_NQR_line_MHz": 14.3}, "V": {"Vzz_1e21_V_per_m2": 2.94, "asymmetry": 0.0, "Vzz_axis": "along c", "isotope": "51V", "quadrupole_coupling_size_MHz": 3.7, "highest_NQR_line_MHz": 0.793}, "Se": {"Vzz_1e21_V_per_m2": -9.34, "asymmetry": 0.74}}}, "ground_state": {"method": "r²SCAN", "program": "our DFT code", "energy_above_hull_meV_per_atom": 32, "magnetic_order": "antiferromagnetic"}, "notes_on_the_results": {"notes": ["By Löwdin's projections, V's d orbitals hold 3.98 electrons, and dxy + dx²−y² − (dxz + dyz)/2 − dz² is +0.05, with z along the axis of Vzz. These counts move charge from anions to cations, so they compare only between sites with like neighbours, and to about 0.03 electron. A positive imbalance makes Vzz more positive, but uneven p orbitals, which aren't counted, often outweigh it.", "At Ag, Ni and Se, a coarser mesh of k-points may change the gradient by up to a quarter, or by 0.04 × 10²¹ V/m² where it is small."]}, "run_times": {"this_property": ["Our DFT code, r²SCAN single point with electric field gradients, 2 runs (16 atoms, spin-polarised): 62 s (294 k-points) and 1.7 min (512 k-points) on 16 vCPUs (AMD EPYC).", "Our DFT code, r²SCAN single point (16 atoms, 294 k-points, spin-polarised): 78 s on 16 vCPUs (AMD EPYC).", "Together these used 64 vCPU-minutes."]}}